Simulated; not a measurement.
{"formula": "LaWO4F", "space_group": "C2/m", "property": "spin–orbit splittings at the band edges", "method": {"name": "r²SCAN with spin–orbit coupling", "program": "dft", "known_error": "In our tests on 11 semiconductors with no atom heavier than tellurium, r²SCAN's split-off energies were typically 5% under the measured ones (in Carrier and Wei, arXiv:cond-mat/0403409), while its gaps are usually too narrow, and its spin splittings have had only one test against measurement (Sakano et al., arXiv:1205.3005)."}, "notes": ["The bands, and so the gap, were made self-consistent with spin–orbit coupling, with no atom moved.", "The crystal has an inversion, which with time reversal keeps every level twofold, so no band's spins are split.", "Coordinates of k are in the reciprocal axes of the conventional cell.", "The remaining notes are on the crystal's structure and ground state.", "In a wide-gap oxide of Ti, V, Nb, Ta, Mo or W, the gap in r²SCAN is typically 0 to 15% below the measured edge of absorption, by our tests."], "structure": {"cell": {"a": 9.997, "b": 7.692, "c": 7.184, "beta": 107.94}, "sites": [["La", "4i", 0.2053, 0, 0.1123], ["W", "4i", 0.3501, 0, 0.7256], ["O", "4i", 0.2679, 0, 0.4708], ["O", "4i", 0.4655, 0, 0.2207], ["O", "8j", 0.2041, 0.3187, 0.1585], ["F", "4i", 0.0137, 0, 0.8259]], "relaxed_in": "r²SCAN", "starting_structure": "a calculated one from the Alexandria database"}, "values": {"r²SCAN_gap_without_the_coupling_eV": 4.87, "r²SCAN_gap_with_the_coupling_eV": 4.86, "valence_top_at": "Γ", "conduction_bottom_at": "zone-boundary point k = (0, 0, 0.5)", "valence_spin_splitting_meV": 0, "valence_spin_splitting_coefficient_α_eV_Å": 0, "conduction_spin_splitting_meV": 0, "conduction_spin_splitting_coefficient_α_eV_Å": 0}, "ground_state": {"method": "r²SCAN", "program": "dft", "energy_above_hull_meV_per_atom": 39, "magnetic_order": "none"}, "notes_on_the_results": {"notes": ["Without the coupling, neither edge is a threefold level that lies clear of the other bands, so no split-off energy is given."]}, "run_times": {"this_property": ["r²SCAN+SOC single point with band energies (14 atoms, 45 k-points, with a search for the band edges over many further k-points): 17 s on 16 vCPUs (AMD EPYC)."]}}